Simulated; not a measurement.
{"formula": "ZrSe2", "space_group": "P-3m1", "property": "point defect", "of": {"defect": "interstitial Zr"}, "method": {"name": "r²SCAN+rVV10 supercell at one k-point, searched from several starting structures in PBEsol, corrected for its size, and set against HSE06's band edges", "program": "VASP 6.6.1, with our DFT code for the band edges and the permittivity, and pydefect 0.10.1 for the correction", "known_error": "This sort of defect wasn't checked systematically, but donors' levels deeper than 0.1 eV were 0.4 eV from measured ones on average, and anion vacancies' 0.6 eV; formation energies were 0.5 eV off for Schottky and Frenkel pairs, nearly all in halides, and a like calculation of neutral oxygen vacancies was 0.8 eV off."}, "notes": ["Charges from +4 to +2 were calculated, in a supercell of 54 atoms whose images lie 11.4 Å apart. There, at one mean-value k-point, away from Γ, VASP relaxed nine defect structures with PBEsol, and then, with r²SCAN+rVV10, the best at each charge that the defect held. A relaxation stops, often at its first step in the second functional, once it is predicted to gain under 4 meV more in the first or 8 meV in the second, and that gain is counted. One that runs out of steps may have up to 50 meV left. The size correction (after Kumagai and Oba) uses a static permittivity of 7 to 58 by axis.", "Only the nearest neighbours are listed, so longer bonds may be left out."], "caution": "Some of these results are doubtful; see the notes after them.", "structure": {"cell": {"a": 3.788, "c": 6.183}, "sites": [["Zr", "1a", 0, 0, 0], ["Se", "2d", "1/3", "2/3", 0.2537]], "relaxed_in": "r²SCAN+rVV10", "starting_structure": "a calculated one from the Materials Project"}, "values": {"host_band_gap_eV": 0.96, "stable_charges": [4, 3, 2, 1, 0], "further_charges_may_be_stable": true, "transition_levels": [{"charges": "+4/+3", "above_valence_band_eV": 0.82, "below_conduction_band_eV": 0.14, "kind": "shallow donor"}, {"charges": "+3/+2", "above_valence_band_eV": 0.89, "below_conduction_band_eV": 0.08, "kind": "shallow donor"}, {"charges": "+2/+1", "above_valence_band_eV": 0.93, "below_conduction_band_eV": 0.03, "kind": "shallow donor"}, {"charges": "+1/0", "above_valence_band_eV": 0.96, "below_conduction_band_eV": 0.01, "kind": "shallow donor"}], "formation_energy_with_fermi_level_at_valence_band_top_eV": {"+4": -3.47, "+3": -2.65, "+2": -1.76, "+1": -0.83, "0": 0.12}, "formation_energy_with_fermi_level_in_mid_gap_eV": -1.54, "growth_for_these_energies": {"favours_the_defect": "most", "chemical_potentials_from_elements_at_0_K_eV": {"Zr": -1.89}, "in_equilibrium_with": ["solid Zr₂Se₃ (structure by analogy)"]}, "opposite_growth": {"chemical_potentials_from_elements_at_0_K_eV": {"Zr": -4.18}, "in_equilibrium_with": ["solid ZrSe₃ from the Materials Project"], "adds_to_formation_energy_eV": 2.29}}, "ground_state": {"method": "r²SCAN+rVV10", "program": "our DFT code", "energy_above_hull_meV_per_atom": 0, "magnetic_order": "none"}, "notes_on_the_results": {"notes": ["Aligned by the mean electrostatic potential, HSE06's valence-band top lies 0.19 eV below r²SCAN+rVV10's, and its conduction-band bottom 0.18 eV above r²SCAN+rVV10's, whose gap is 0.60 eV with the supercell's settings. Unless it is said below, a deep level stays put while those edges move, so its depth changes by that edge's shift.", "The level (+4/+3) is shallow: no deeper state of its electron was found by a search that began in PBEsol, and a hydrogen-like model with a calculated band mass of 0.52 free-electron masses binds it by roughly 0.14 eV. The level (+3/+2) is shallow: no deeper state of its electron was found by a search that began in PBEsol, and a hydrogen-like model with a calculated band mass of 0.52 free-electron masses binds it by roughly 0.078 eV. The level (+2/+1) is shallow: no supercell had that charge, and a hydrogen-like model with a calculated band mass of 0.52 free-electron masses binds it by roughly 0.035 eV. The level (+1/0) is shallow: no supercell had that charge, and a hydrogen-like model with a calculated band mass of 0.52 free-electron masses binds it by under 0.01 eV.", "At a charge of +4, it has 6 Se at 2.67 Å.", "From its element at 0 K, whatever else that would form, it costs 1.89 eV less.", "Where Zr has a partly filled d or f shell, its levels are less sure, since r²SCAN misplaces such a shell. No run was made at a charge of +1 and 0, so a deeper state there isn't ruled out. No run was made at a negative charge, since the search stops where PBEsol shows no level of the defect's own for more electrons, so such a state isn't ruled out.", "With the Fermi level less than 0.88 eV above the valence-band top its energy is below zero, so it would form until it had pushed the Fermi level back.", "The remaining notes are on the crystal's structure and ground state.", "At its size, the gap in r²SCAN+rVV10 is typically 20 to 40% too narrow, by our tests, and can be under half the real one."]}, "run_times": {"this_property": ["Our DFT code, r²SCAN single point, 2 runs (3 atoms): 5 s (144 k-points) and 7 s (576 k-points) on 4 vCPUs (Intel Xeon).", "Our DFT code, r²SCAN single point with band energies, 4 runs (3 atoms): from 4 s (320 k-points, bands at 12 k-points) to 9 s (320 k-points, bands at 33 k-points) on 4 vCPUs, summing to 25 s.", "Our DFT code, HSE06 single point with band energies (3 atoms, 240 k-points, bands at 3 k-points): 26 s on 16 vCPUs (AMD EPYC).", "Our DFT code, r²SCAN DFPT Γ-point phonons, permittivity and Born charges with their ground state (3 atoms, 320 k-points, 1,352-point k-mesh for the density and further k-points of its own for the field's response): 45 s on 4 vCPUs (AMD EPYC).", "pydefect, finite-size charge corrections, 12 runs: 2 to 4 s each on 4 vCPUs, summing to 34 s.", "Its runs, timed or not, include those on the perfect crystal, and any on an element, but not those behind its hull of competing phases."]}}